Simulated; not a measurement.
{"formula": "Sr2MgBiSb", "space_group": "Cmc2_1", "property": "point defect", "of": {"defect": "O on Bi's site"}, "method": {"name": "HSE06 supercell at one k-point, with the atoms held where r²SCAN+rVV10 left them after a search in PBEsol, and corrected for its size", "program": "VASP 6.6.1, with our DFT code for the band gap and the permittivities, and pydefect 0.10.1 for the correction"}, "notes": ["Charges from +1 to −3 were calculated, in a supercell of 50 atoms whose images lie 12.2 Å apart. There, at one mean-value k-point, away from Γ, VASP relaxed 20 defect structures with PBEsol, and then, with r²SCAN+rVV10, the best at each charge that the defect held. A relaxation stops, often at its first step in the second functional, once it is predicted to gain under 4 meV more in the first or 8 meV in the second, and that gain is counted. One that runs out of steps may have up to 50 meV left. The size correction (after Kumagai and Oba) uses a static permittivity of 14.9 to 15.8 by axis.", "The remaining notes are on the crystal's structure and ground state.", "Without spin–orbit coupling, the gap in r²SCAN+rVV10 of a compound of Pb, Bi or Po can be far wider than the real one, as it is in PbTe and Bi₂Te₃.", "With spin–orbit coupling a gap in r²SCAN+rVV10 is usually too narrow, so it needn't be nearer the real one than the gap without."], "caution": "Some of these results are doubtful; see the notes after them.", "values": {"host_band_gap_eV": 1.18, "stable_charges": [1, 0, -1], "transition_levels": [{"charges": "+1/0", "above_valence_band_eV": 0.89, "below_conduction_band_eV": 0.29}, {"charges": "0/-1", "above_valence_band_eV": 1.17, "below_conduction_band_eV": 0.0}]}, "structure": {"cell": {"a": 4.822, "b": 18.128, "c": 7.845}, "sites": [["Sr", "4a", 0, 0.0262, 0], ["Sr", "4a", 0, 0.1993, 0.3149], ["Mg", "4a", 0, 0.4051, 0.1557], ["Bi", "4a", 0, 0.173, 0.7501], ["Sb", "4a", 0, 0.4371, 0.7875]], "relaxed_in": "r²SCAN+rVV10", "starting_structure": "a calculated one from the Open Quantum Materials Database"}, "ground_state": {"method": "r²SCAN+rVV10", "program": "our DFT code", "energy_above_hull_meV_per_atom": 0, "magnetic_order": "none"}, "notes_on_the_results": {"notes": ["VASP then ran HSE06 on four of the defect's structures and on the perfect cell, with the atoms held. Those are the states that were stable in r²SCAN or might become so, and the hybrid hasn't tested any other charge. The valence-band top is the perfect cell's highest level, moved by r²SCAN's step from its k-point to the true top, and the gap of 1.2 eV is HSE06's by our DFT code. These values leave out spin–orbit coupling, which narrows the ground state's gap by 0.34 eV.", "As the Fermi level rises through the gap, the defect's charge goes from +1 to 0, then −1. (+1/0) lies 0.89 eV above the valence-band top and 0.29 eV below the conduction-band bottom. (0/−1) lies 1.17 eV above the valence-band top and 0.00 eV below the conduction-band bottom.", "Counting from the valence-band top, the study from r²SCAN+rVV10's energies, in the same gap, has (+1/0) at 0.79 eV; (0/−1) at 1.16 eV.", "At a charge of +1, it has 2 Mg at 2.04 Å and 3 Sr at 2.57 to 3.06 Å, where Bi had 2 Mg at 2.89 Å and 4 Sr at 3.31 to 3.45 Å (of which 2 Sr are now 4.73 Å away), and lies 1.5 Å off the site. At a charge of 0, with one unpaired electron and 49% of the atoms' spin on one O and three Sr, it has 2 Mg at 2.02 Å and 3 Sr at 2.49 to 3.22 Å, where Bi had 2 Mg at 2.89 Å and 4 Sr at 3.31 to 3.45 Å (of which 2 Sr are now 4.75 to 4.81 Å away), and lies 1.7 Å off the site. At a charge of −1, it has 4 Sr at 2.38 to 2.45 Å, where Bi had 2 Mg at 2.89 Å and 4 Sr at 3.31 to 3.45 Å (of which 1 Sr is now 5.89 Å away and 2 Mg are now 4.17 to 4.23 Å away), and lies 2.1 Å off the site, and 3 Sr atoms have moved 0.8 to 1.0 Å towards the defect's site.", "At a charge of −1 it has moved so far that it is really an interstitial beside a vacancy. Only the nearest neighbours are listed, so longer bonds may be left out.", "The level (0/−1) lies so near the conduction-band bottom that the charge −1 may not be stable."], "on_the_method": {"known_error": "Twenty donors' levels were 0.13 eV from measured ones on average, but the eight deeper than 0.1 eV were 0.3 off and the worst 1.2."}}, "run_times": {"this_property": ["Our DFT code, r²SCAN single point, 2 runs (10 atoms): 14 s (36 k-points) and 28 s (144 k-points) on 4 vCPUs (AMD EPYC).", "Our DFT code, r²SCAN single point with band energies, 2 runs (10 atoms, 36 k-points): 17 s (bands at 17 k-points) and 34 s (bands at 62 k-points) on 4 vCPUs (AMD EPYC).", "Our DFT code, HSE06 single point with band energies (10 atoms, 48 k-points, bands at 1 k-point): 2.0 min on 16 vCPUs (AMD EPYC).", "Our DFT code, r²SCAN single point with band energies (10 atoms, 48 k-points, bands at 4 k-points): 8 s on 4 vCPUs (AMD EPYC).", "Our DFT code, r²SCAN DFPT Γ-point phonons, permittivity and Born charges with their ground state (10 atoms, 80 k-points, 270-point k-mesh for the density and further k-points of its own for the field's response): 1.7 min on 16 vCPUs (AMD EPYC).", "pydefect, finite-size charge corrections, 24 runs: 1 to 2 s each on 4 vCPUs, summing to 47 s.", "Its runs, timed or not, include those on the perfect crystal, and the semilocal search for the defect's structures."]}}